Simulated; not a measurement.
{"formula": "SrCaSn", "space_group": "P4/nmm", "property": "refractive index and optical absorption", "method": {"name": "r²SCAN by independent particles, moved to HSE06's gap, without excitons, local fields, phonons or spin–orbit coupling", "program": "dft", "known_error": "In our tests on 54 crystals with direct gaps over 1.2 eV, it missed the refractive index measured below the gap by 3% on average, while Abbe numbers were about a quarter too high, and absorption near the edge was often only half the measured."}, "notes": ["Coordinates of k are in the reciprocal axes of the conventional cell.", "The remaining notes are on the crystal's structure and ground state.", "With spin–orbit coupling a gap in r²SCAN is usually too narrow, so it needn't be nearer the real one than the gap without."], "caution": "Some of these results are doubtful; see the notes after them.", "structure": {"origin_choice": 2, "cell": {"a": 5.117, "c": 8.274}, "sites": [["Sr", "2c", 0.25, 0.25, 0.3596], ["Ca", "2a", 0.75, 0.25, 0], ["Sn", "2c", 0.25, 0.25, 0.7647]], "relaxed_in": "r²SCAN", "starting_structure": "a calculated one from the Alexandria database"}, "values": {"refractive_index_at_long_wavelengths": 3.58, "electronic_permittivity": 12.8, "refractive_index_at_589_nm": 3.97, "refractive_index_at_589_nm_by_polarisation": {"across c": 3.53, "along c": 4.74}, "birefringence_at_long_wavelengths": 0.233, "birefringence_at_589_nm": 1.21, "abbe_number": null, "onset_of_direct_absorption_at_1_per_μm_eV": 0.99, "onset_above_band_gap_eV": 0.38, "onset_of_direct_absorption_at_10_per_μm_eV": 1.34, "direct_absorption_at_589_nm_per_μm": 46, "efficiency_of_an_ideal_solar_cell_0.5_μm_thick_by_direct_absorption_percent": 15.0}, "ground_state": {"method": "r²SCAN", "program": "dft", "energy_above_hull_meV_per_atom": 55, "magnetic_order": "none"}, "notes_on_the_results": {"notes": ["Every transition is moved up by 0.18 eV, which makes the least direct gap 0.98 eV, as in HSE06. The band gap in HSE06 is 0.61 eV, and without phonons nothing is absorbed between the two.", "The transition across r²SCAN's least direct gap, at a point near k = (0, 0, 0.08), is allowed: its Kane energy 2|p|²/m is 1.05 eV, as a mean over polarisations (1.6 across c and 0.00 along c). That is summed over the 2 transitions within about 0.03 eV of the lowest.", "Some polarisation reaches 1 per μm at 0.98 eV, and at 1.17 eV all of them do, a spread of 0.19 eV. By axis, it is first reached at 0.98 eV across c and 1.17 eV along c.", "Up to 8 eV, the mean ε₂, smoothed by 0.1 eV, has peaks of 18 at 2.1 eV and 3.8 at 6.3 eV.", "Light of 589 nm lies above the direct gap, so the index there is the real part of a complex one, which we haven't tested and which can change fast with the wavelength. The mean index doesn't rise from 656 nm to 486, where it is 4.67 and 3.11, so it has no Abbe number.", "Sunlight (AM1.5G) offers 61.8 mA/cm² above the band gap of 0.61 eV, of which a film 500 nm thick on a mirror, with no reflection at its front, absorbs 48.3 by direct transitions. With only the radiative loss of a perfect absorber with that gap, a film's efficiency would be 15.0%.", "Spin–orbit coupling, which is left out, narrows the least direct gap by 0.12 eV, and may move the onsets by as much.", "The onsets share the error of HSE06's gap. In our tests on 27 semiconductors to which it gave under 1 eV, HSE06 missed the measured gap by 0.2 eV on average.", "The remaining notes are on the crystal's structure and ground state.", "The crystal lies 55 meV per atom above another structure of this formula, a measured one (COD 1528699) in space group Pnma.", "In r²SCAN, a gap as narrow as this crystal's is often half the real one, or less."]}, "run_times": {"this_property": ["HSE06 single point with band energies (6 atoms, 64 k-points, bands at 1 k-point): 17 s on 16 vCPUs (Intel Xeon).", "r²SCAN single point with independent-particle optics (6 atoms, 150 k-points, 75-point k-mesh for the optics, 92 bands, k·p interpolation between the k-points): 46 s on 4 vCPUs (Intel Xeon).", "r²SCAN single point with independent-particle optics (6 atoms, 150 k-points, 1 k-point for the optics, 31 empty bands): 16 s on 4 vCPUs (Intel Xeon).", "Together these used 8.7 vCPU-minutes."]}}